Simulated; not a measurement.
{"material": "amorphous SiO₂", "defect": "S in place of O", "method": "These results are calculated by density functional theory, in the hybrid HSE06 unless a key names another functional. The film is modelled by 6 periodic cells, with no surface, which were chosen from 12 for a low energy, a wide gap and few dangling bonds. First the learned potential PET-MAD-S 1.6 quenched them from the melt at about 80 K/ps, with springs to keep hot anions from pairing. r²SCAN then aged each by keeping whichever of over 100 local disturbances lowered it, and r²SCAN+rVV10 relaxed it to zero stress. Plain r²SCAN then relaxed its atoms once more. Each site is a random O atom of a cell. The film only relaxes about the defect, and isn't melted or annealed with it, so an impurity that was there during growth may be bonded otherwise. Our plane-wave PAW DFT code relaxed each charge at fixed volume and spin, first in r²SCAN (500 eV) from distorted starts and from the neighbouring charges' structures, and then in HSE06 (450 eV) from the best of those, at the k-point (¼, ¼, ¼), with Γ too for the band edges. Spin–orbit coupling and zero-point motion are left out. Charged cells have Kumagai and Oba's correction, and vertical levels that of Gake et al., both in our own code, with the film's dielectric constants from perturbation theory in r²SCAN, at Γ in one to three of its cells.", "known_error": "In our tests, mostly on vacancies, H and main-group guests in oxides and nitrides, a site's thermodynamic level in HSE06 moved by 0.05 eV in VASP at the same structures (root mean square), by 0.2 in a cell four times as large, and by 0.2 with 60% more starts, which moved a mean of six sites by 0.1. Most hardly moved, and a few by 1 eV or more. Those starts moved HSE06's vertical levels by 0.4 eV, and formation energies in both HSE06 and r²SCAN by 0.2, apart from two sites in Si₃N₄. Where we compared them, HSE06's gaps of such cells lay from about 1.5 eV under measured ones (SiO₂ and AlN) to about 1 over (Nb₂O₅), so whether a level near an edge is in a real film's gap isn't settled.", "check_against_measurements": "In HSE06, eleven vertical levels in amorphous oxides were 0.9 eV from measured absorption, photoemission and detrapping energies (root mean square), which misses our bar of 0.6, though an absorption also has the attraction that these leave out. The error in a change was 1.2 eV, against 2.1 for predicting none. HSE06's thermodynamic levels in two silicate glasses failed against redox potentials in melts: under 80% of pairs were in order, and changes were worse than predicting none. A melt compensates each charge and these cells don't, and the errors follow the defect's charge, by about 1 eV for each unit.", "warnings": ["Some of these results are doubtful; see the notes after them."], "definitions": "A level is the Fermi level at which two relaxed charges are equal in energy, whatever barrier lies between them. A vertical level keeps the atoms of its first charge, and has no attraction between electron and hole. Each method's edges are its own highest filled and lowest empty levels of the same cell with nothing added. They can be tail states, and they and the film's own traps can lie on the miscoordinated atoms that a fast quench leaves. U is the level at which a charge gains an electron less that at which it loses one. It is given only at sites where every carrier is on or beside the defect, so its mean needn't be the difference of the mean levels. A carrier counts as spread if under about half of it lies in a sphere of 15 atoms' volume. So small a cell can't hold a shallow, hydrogen-like state. A state with no unpaired electron is spin-restricted. Each method has its own state of each charge, which is the lowest that it found, except that one with a spread carrier has to be 0.7 eV lower to count, and one with a carrier trapped elsewhere 0.5 eV. Charges that weren't tried can be lower, as the film itself can trap further carriers. A bond is any contact within 0.45 Å of the covalent radii's sum that no third atom bridges at over 80°. Formation energies have the Fermi level at the method's own valence edge, and exchange atoms with orthorhombic S₈ and O₂ molecules. They leave out what the glass itself gained, where undoing the defect shows a gain. An atom's spin or share is that in its Voronoi cell.", "charges_tried": ["+2", "+1", "0", "−1"], "site": "3 of 6", "place_angstrom": [2.91, 9.65, 0.79], "bonds_of_the_O_that_was_there_in_r2scan": "Si at 1.63, Si at 1.64 Å", "the_host_cells_atoms_by_number_of_bonds_in_r2scan": {"O": {"2": 72}, "Si": {"4": 36}}, "structure_before_relaxing_made_from_the_r2scan_host": {"lattice_angstrom": [[11.573, 0.278, -0.173], [0.278, 11.647, -0.398], [-0.173, -0.398, 12.012]], "positions_angstrom": {"O1": [11.55, 1.8, 0.83], "O2": [6.22, 11.76, 7.34], "O3": [9.06, 4.94, 7.55], "O4": [9.46, 1.67, 4.5], "O5": [2.82, 9.29, 10.07], "O6": [7.83, 0.16, 9.58], "O7": [5.97, 9.45, 3.18], "O8": [5.04, 8.09, 9.3], "O9": [9.36, 8.62, 0.98], "O10": [10.92, 0.62, 6.37], "O11": [7.13, 5.08, 9.16], "O12": [0.29, 8.32, 0.13], "O13": [6.18, 2.17, 6.28], "O14": [11.46, 4.52, 8.47], "O15": [6.84, 6.25, 6.73], "O16": [9.42, 6.23, 2.07], "O17": [9.95, 2.42, 8.13], "O18": [7.97, 3.73, 5.26], "O19": [4.25, 6.67, 6.3], "O20": [4.4, 7.66, 2.12], "O21": [3.64, 11.32, 11.55], "O22": [7.16, 9.54, 8.37], "O23": [1.06, 10.72, 11.32], "O24": [9.03, 8.34, 3.58], "O25": [0.81, 1.28, 8.5], "O26": [10.84, 4.31, 1.14], "O27": [2.21, 3.88, 9.85], "O28": [11.27, 8.5, 5.04], "O29": [9.69, 3.98, 3.41], "O30": [7.28, 8.12, 10.61], "O31": [9.84, 0.25, 11.17], "O32": [7.1, 7.46, 2.0], "O33": [9.38, 9.54, 9.69], "O34": [6.67, 11.41, 4.75], "O35": [1.03, 6.26, 1.43], "O36": [5.77, 2.05, 1.22], "O37": [0.55, 5.64, 10.83], "O38": [10.62, 11.47, 8.32], "O39": [3.7, 2.53, 2.79], "O40": [3.81, 9.52, 7.5], "O41": [4.88, 0.26, 3.14], "O42": [10.87, 10.9, 0.81], "O43": [11.3, 9.16, 2.58], "O44": [2.97, 0.24, 9.46], "O45": [2.83, 4.79, 7.46], "O46": [3.2, 2.32, 7.94], "O47": [2.83, 7.27, -0.07], "O48": [8.33, 0.5, 6.56], "O49": [5.54, 6.06, 10.92], "O50": [5.14, 8.74, -0.09], "O51": [2.07, 9.24, 5.57], "O52": [10.55, 3.68, 5.95], "O53": [6.18, 2.53, 3.71], "O54": [4.28, 10.4, 4.9], "O55": [2.76, 7.27, 8.41], "O56": [4.34, 1.89, 10.96], "O57": [8.51, 7.28, 8.47], "O58": [1.81, 7.33, 3.75], "O59": [1.57, 6.69, 6.22], "O60": [5.64, 11.17, 9.85], "O61": [9.91, 10.68, 4.3], "O62": [0.06, 3.0, 11.02], "O63": [4.72, 4.18, 9.17], "O64": [2.75, 4.99, 2.92], "O65": [5.87, 7.0, 4.3], "O66": [11.7, 5.56, 3.37], "O67": [1.82, 3.33, 1.11], "O68": [5.49, 4.56, 5.28], "O69": [2.43, 0.01, 6.89], "O70": [6.23, 3.59, 11.29], "O71": [4.28, 4.17, 0.85], "Si72": [10.28, 3.91, 7.55], "Si73": [9.55, 11.15, 9.48], "Si74": [2.54, 10.13, 11.44], "Si75": [1.23, 6.99, 0.02], "Si76": [10.85, 9.31, 1.02], "Si77": [2.36, 0.97, 8.18], "Si78": [3.82, 8.29, 0.74], "Si79": [5.73, 7.65, 10.69], "Si80": [1.28, 7.89, 5.18], "Si81": [9.57, 0.42, 5.51], "Si82": [10.37, 9.19, 3.91], "Si83": [8.11, 8.6, 9.3], "Si84": [7.85, 5.89, 7.96], "Si85": [3.59, 8.6, 8.82], "Si86": [5.63, 6.13, 5.65], "Si87": [6.75, 11.07, 8.69], "Si88": [8.7, 7.67, 2.13], "Si89": [5.91, 4.7, 10.13], "Si90": [0.65, 4.19, 10.08], "Si91": [2.87, 6.34, 7.09], "Si92": [5.47, 10.8, 3.89], "Si93": [10.89, 1.11, 7.92], "Si94": [5.82, 7.87, 2.92], "Si95": [3.24, 10.19, 6.12], "Si96": [6.72, 0.65, 6.44], "Si97": [4.03, 0.35, 10.66], "Si98": [0.32, 3.05, 0.6], "Si99": [9.45, 3.27, 4.8], "Si100": [10.43, 5.05, 2.49], "Si101": [5.29, 3.13, 0.09], "Si102": [1.47, 5.98, 2.95], "Si103": [3.26, 3.78, 8.63], "Si104": [3.12, 3.77, 1.92], "Si105": [5.14, 1.8, 2.71], "Si106": [6.44, 3.27, 5.12], "Si107": [11.2, 0.36, 0.21], "S108": [2.91, 9.65, 0.79]}}, "gap_in_hse06_ev": 7.48, "gap_in_r2scan_ev": 6.37, "levels": [{"charges": "+2/+1", "above_valence_edge_in_hse06_ev": 0.72, "below_conduction_edge_in_hse06_ev": 6.76, "above_valence_edge_in_r2scan_ev": -0.32}, {"charges": "+1/0", "above_valence_edge_in_hse06_ev": 1.44, "below_conduction_edge_in_hse06_ev": 6.04, "above_valence_edge_in_r2scan_ev": 0.62}, {"charges": "0/−1", "above_valence_edge_in_hse06_ev": 7.22, "below_conduction_edge_in_hse06_ev": 0.25, "above_valence_edge_in_r2scan_ev": 6.28}], "vertical_levels": [{"from_charge": "+2", "to_charge": "+1", "above_valence_edge_in_hse06_ev": 4.69, "below_conduction_edge_in_hse06_ev": 2.78}, {"from_charge": "+1", "to_charge": "0", "above_valence_edge_in_hse06_ev": 2.65, "below_conduction_edge_in_hse06_ev": 4.83}, {"from_charge": "0", "to_charge": "+1", "above_valence_edge_in_hse06_ev": 0.31, "below_conduction_edge_in_hse06_ev": 7.17}, {"from_charge": "−1", "to_charge": "0", "above_valence_edge_in_hse06_ev": 4.82, "below_conduction_edge_in_hse06_ev": 2.66}], "u_by_charge_in_hse06_ev": {"+1": 0.72, "0": 5.79}, "states_in_hse06": [{"charge": "+2", "unpaired_electrons": 0, "carriers": "on or beside the defect", "lowest_of_the_charges_tried_at_fermi_levels": "below 0.72 eV", "formation_energy_in_r2scan_ev": 3.05, "correction_included_in_hse06_ev": 1.63, "bonds_of_the_added_S": "O at 1.78, Si at 2.18 Å", "new_bonds_between_anions": ["O12–S108 at 1.78 Å"], "other_minima": [{"uncorrected_energy_over_this_in_hse06_ev": 0.29, "unpaired_electrons": 0}, {"uncorrected_energy_over_this_in_hse06_ev": 1.5, "unpaired_electrons": 2, "carriers": "some trapped elsewhere in the film"}], "unpaired_electrons_tried_in_either_method": [0, 2], "starts": {"HSE06": 3, "r²SCAN": 12}, "largest_force_ev_per_angstrom": 0.011, "relaxed_positions_of_atoms_that_moved_over_0.15_angstrom": {"O1": [11.7, 1.79, 0.64], "O2": [6.16, 11.64, 7.26], "O3": [8.68, 4.7, 7.9], "O4": [9.53, 1.83, 4.51], "O5": [2.69, 9.17, 9.87], "O7": [5.78, 9.27, 3.1], "O9": [9.73, 8.6, 0.91], "O11": [6.82, 5.52, 9.39], "O12": [0.9, 8.55, 0.47], "O13": [5.93, 2.0, 6.15], "O14": [11.18, 4.73, 8.62], "O16": [9.66, 6.29, 2.02], "O17": [9.97, 2.42, 8.31], "O18": [7.84, 3.6, 5.46], "O19": [4.24, 6.65, 6.08], "O20": [4.84, 7.05, 1.96], "O21": [3.55, 11.16, 11.46], "O23": [0.89, 10.8, 10.83], "O24": [9.18, 8.46, 3.5], "O26": [10.79, 4.06, 1.43], "O27": [2.01, 4.06, 9.77], "O29": [9.48, 4.3, 3.67], "O31": [9.68, 0.35, 11.13], "O32": [7.36, 7.55, 1.93], "O34": [6.71, 11.19, 4.7], "O37": [0.49, 5.87, 10.89], "O42": [11.0, 10.98, 0.63], "O43": [11.43, 9.49, 2.69], "O46": [3.19, 2.34, 8.1], "O47": [3.01, 6.95, -0.07], "O48": [8.24, 0.64, 6.48], "O49": [5.33, 6.21, 11.22], "O52": [10.36, 3.82, 6.15], "O55": [2.91, 7.15, 8.32], "O62": [-0.04, 3.27, 11.18], "O63": [4.51, 4.33, 9.36], "O65": [6.14, 6.89, 4.28], "O66": [11.78, 5.47, 3.47], "Si72": [10.07, 3.93, 7.74], "Si74": [2.34, 10.17, 11.07], "Si75": [1.42, 6.89, 0.13], "Si76": [11.04, 9.5, 1.15], "Si78": [4.48, 7.33, 0.44], "Si79": [5.77, 7.86, 10.69], "Si82": [10.43, 9.36, 3.98], "Si84": [7.69, 5.93, 8.08], "Si88": [8.96, 7.71, 2.08], "Si89": [5.71, 4.81, 10.28], "Si90": [0.49, 4.38, 10.13], "Si91": [2.92, 6.29, 6.95], "Si94": [6.05, 7.71, 2.89], "Si96": [6.64, 0.56, 6.34], "Si99": [9.35, 3.38, 4.95], "Si100": [10.44, 5.03, 2.65], "Si107": [11.17, 0.46, -0.03], "S108": [2.28, 9.55, 0.97]}}, {"charge": "+1", "unpaired_electrons": 1, "carriers": "on or beside the defect", "lowest_of_the_charges_tried_at_fermi_levels": "above 0.72 eV and below 1.44 eV", "formation_energy_in_r2scan_ev": 2.73, "correction_included_in_hse06_ev": 0.49, "bonds_of_the_added_S": "Si at 2.21, Si at 2.25 Å", "atoms_with_most_spin": [{"atom": "S108", "spin": 0.85}], "other_minima": [{"uncorrected_energy_over_this_in_hse06_ev": 0.28, "unpaired_electrons": 1}], "unpaired_electrons_tried_in_either_method": [1], "starts": {"HSE06": 2, "r²SCAN": 14}, "largest_force_ev_per_angstrom": 0.034, "relaxed_positions_of_atoms_that_moved_over_0.15_angstrom": {"O5": [2.66, 9.22, 9.97], "O20": [4.53, 7.4, 2.12], "O23": [0.9, 10.8, 11.08], "O31": [9.65, 0.27, 11.24], "Si74": [2.37, 10.22, 11.17], "Si78": [3.94, 8.09, 0.8], "S108": [2.7, 9.86, 1.28]}}, {"charge": "0", "unpaired_electrons": 0, "lowest_of_the_charges_tried_at_fermi_levels": "above 1.44 eV and below 7.22 eV", "formation_energy_in_r2scan_ev": 3.35, "bonds_of_the_added_S": "Si at 2.10, Si at 2.15 Å", "unpaired_electrons_tried_in_either_method": [0], "starts": {"HSE06": 1, "r²SCAN": 10}, "largest_force_ev_per_angstrom": 0.041, "relaxed_positions_of_atoms_that_moved_over_0.15_angstrom": {"O20": [4.48, 7.43, 2.1], "O23": [0.97, 10.85, 11.16], "Si74": [2.44, 10.23, 11.37], "S108": [2.68, 9.87, 1.37]}}, {"charge": "−1", "unpaired_electrons": 1, "carriers": "on or beside the defect", "lowest_of_the_charges_tried_at_fermi_levels": "above 7.22 eV", "formation_energy_in_r2scan_ev": 9.63, "correction_included_in_hse06_ev": 0.32, "bonds_of_the_added_S": "Si at 2.05, Si at 2.55 Å", "atoms_with_most_spin": [{"atom": "Si74", "spin": 0.47, "from_the_added_atom_angstrom": 2.6, "bonds": "O at 1.65, O at 1.67, O at 1.71, S at 2.55 Å"}, {"atom": "S108", "spin": 0.25}], "unpaired_electrons_tried_in_either_method": [1], "starts": {"HSE06": 1, "r²SCAN": 12}, "largest_force_ev_per_angstrom": 0.032, "relaxed_positions_of_atoms_that_moved_over_0.15_angstrom": {"O4": [9.63, 1.7, 4.5], "O5": [2.45, 9.59, 9.52], "O8": [4.88, 8.55, 9.4], "O13": [6.06, 2.06, 6.13], "O18": [8.02, 3.58, 5.45], "O20": [4.49, 7.48, 2.14], "O21": [3.5, 11.25, 11.28], "O23": [0.92, 10.76, 11.15], "O26": [10.79, 4.2, 1.24], "O29": [9.6, 4.11, 3.55], "O34": [6.73, 11.27, 4.71], "O36": [5.83, 2.17, 1.14], "O39": [3.85, 2.54, 2.87], "O40": [3.79, 9.47, 7.19], "O41": [5.15, 0.29, 3.01], "O44": [3.28, 0.31, 9.16], "O45": [2.71, 4.86, 7.39], "O46": [3.08, 2.41, 7.72], "O47": [2.83, 7.37, 0.06], "O49": [5.26, 6.22, 10.61], "O51": [2.01, 9.38, 5.29], "O53": [6.38, 2.58, 3.61], "O54": [4.28, 10.5, 4.7], "O55": [2.93, 7.27, 8.39], "O59": [1.64, 6.88, 6.21], "O60": [5.76, 11.29, 9.87], "O62": [0.18, 3.03, 11.16], "O63": [4.7, 4.17, 8.98], "O67": [1.76, 3.19, 1.37], "O69": [2.41, 0.06, 6.71], "O70": [6.03, 3.78, 11.25], "Si74": [2.39, 10.01, 11.17], "Si77": [2.4, 0.98, 8.02], "Si78": [3.78, 8.39, 0.94], "Si79": [5.54, 7.82, 10.67], "Si85": [3.48, 8.77, 8.63], "Si89": [5.75, 4.81, 10.02], "Si92": [5.54, 10.77, 3.74], "Si95": [3.22, 10.25, 5.88], "Si105": [5.31, 1.85, 2.65], "S108": [2.76, 10.01, 1.67]}}], "notes_on_the_results": {"warnings": ["HSE06 often shares a hole between two O in silica, as at five of our six sites of Al there, where spin resonance finds it on one."]}}